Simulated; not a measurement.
{"formula": "Hf3B4", "space_group": "Immm", "property": "phonon spectrum", "method": {"name": "harmonic phonons by finite displacements in r²SCAN", "program": "The DFT code for the forces and phonopy 4.13 for the interpolation, with our own scripts for the force constants and sums", "known_error": "In our tests on crystals that r²SCAN makes metals without moments, the entropy at 298 K was typically 2% from the measured one and at worst 13% too low (13 crystals), the highest optical frequency at Γ, without any longitudinal shift, typically 4% and at worst 14% (14), and the zone's boundary wasn't tested."}, "notes": ["The force constants are from frozen waves at 18 distinct wavevectors, on a superlattice that is at least 12 Å across.", "The electrons are smeared by 0.15 eV, which weakens any anomaly that comes from the Fermi surface.", "The sums over the modes are given whether or not the crystal survives to each temperature, and leave out anharmonicity, thermal expansion and the electrons' part.", "The k-points can move a metal's low modes far: in our tests a denser mesh raised one by half in one metal, and made a large imaginary one real in another.", "An instability that the Fermi surface causes between the calculated wavevectors could be missed, as could a weak one to a uniform strain.", "The Debye temperature is that of a Debye spectrum with the same mean frequency, and can lie far from the usual one, which rests on the sound waves.", "The dispersion's lines are in the reciprocal axes of the conventional cell, and run from Γ up to the wave that doubles the primitive cell. A point with * is interpolated, which is least sure for the lowest branches, and can make a real mode imaginary.", "Wavevectors q are in the reciprocal axes of the conventional cell.", "The values leave out spin–orbit coupling."], "structure": {"cell": {"a": 3.18, "b": 3.493, "c": 14.617}, "sites": [["Hf", "2a", 0, 0, 0], ["Hf", "4j", 0.5, 0, 0.1834], ["B", "4i", 0, 0, 0.4373], ["B", "4j", 0.5, 0, 0.3721]], "relaxed_in": "r²SCAN", "starting_structure": "a calculated one, made by putting other elements into a structure from the Materials Project or the Crystallography Open Database and relaxing it with the learned potential PET-OMat"}, "values": {"has_imaginary_modes": false, "highest_frequency_cm-1": 734, "optical_frequencies_at_gamma_cm-1": [149, 150, 151, 152, 168, 172, 412, 430, 476, 481, 494, 507, 537, 547, 669, 669, 711, 732], "frequencies_at_zone_boundary_cm-1": {"q = (0, 0, 1)": [88, 91, 93, 95, 114, 126, 170, 172, 186, 404, 430, 476, 479, 504, 505, 538, 542, 661, 670, 705, 734], "q = (1/2, 1/2, 0)": [134, 138, 154, 155, 156, 163, 164, 176, 179, 462, 480, 529, 550, 558, 564, 605, 612, 618, 644, 675, 682], "q = (0, 1/2, 1/2)": [139, 143, 148, 152, 152, 167, 168, 171, 182, 401, 425, 484, 486, 516, 546, 604, 625, 655, 675, 722, 727], "q = (1/2, 0, 1/2)": [142, 148, 148, 152, 158, 165, 169, 184, 192, 453, 460, 526, 530, 532, 539, 541, 617, 631, 652, 675, 683]}, "dispersion_cm-1": {"(ζ, 0, 0)": {"ζ = 0": [0, 0, 0, 149, 150, 151, 152, 168, 173, 412, 430, 476, 481, 494, 507, 537, 547, 669, 669, 711, 732], "ζ = 1/4*": [102, 103, 136, 152, 154, 155, 160, 182, 191, 431, 473, 507, 512, 520, 535, 538, 556, 616, 670, 705, 712], "ζ = 1/2": [142, 148, 150, 153, 156, 165, 170, 187, 190, 454, 457, 525, 530, 532, 540, 541, 617, 632, 653, 675, 683], "ζ = 3/4*": [109, 124, 125, 129, 161, 165, 169, 177, 185, 429, 478, 504, 507, 520, 533, 534, 554, 608, 678, 704, 706], "ζ = 1": [88, 91, 93, 95, 114, 126, 170, 172, 186, 404, 430, 476, 479, 504, 505, 538, 542, 661, 670, 705, 734]}, "(0, ζ, 0)": {"ζ = 0": [0, 0, 0, 149, 150, 151, 152, 168, 173, 412, 430, 476, 481, 494, 507, 537, 547, 669, 669, 711, 732], "ζ = 1/4*": [95, 97, 124, 139, 151, 156, 159, 169, 183, 407, 427, 480, 486, 493, 528, 570, 590, 665, 672, 718, 728], "ζ = 1/2": [140, 141, 148, 152, 155, 162, 167, 176, 180, 402, 425, 484, 486, 516, 545, 605, 624, 654, 674, 722, 726], "ζ = 3/4*": [99, 111, 120, 128, 152, 155, 169, 169, 181, 405, 426, 481, 489, 494, 518, 574, 585, 657, 674, 714, 731], "ζ = 1": [88, 91, 93, 95, 114, 126, 170, 172, 186, 404, 430, 476, 479, 504, 505, 538, 542, 661, 670, 705, 734]}, "(0, 0, ζ)": {"ζ = 0": [0, 0, 0, 149, 150, 151, 152, 168, 173, 412, 430, 476, 481, 494, 507, 537, 547, 669, 669, 711, 732], "ζ = 1/4*": [24, 24, 34, 139, 140, 159, 160, 162, 177, 410, 430, 476, 481, 495, 507, 537, 546, 668, 669, 710, 733], "ζ = 1/2": [48, 48, 66, 126, 127, 153, 165, 167, 182, 408, 430, 476, 480, 498, 506, 537, 544, 665, 670, 708, 734], "ζ = 3/4*": [71, 71, 95, 110, 111, 139, 169, 171, 185, 405, 430, 476, 480, 502, 505, 538, 542, 662, 670, 706, 734], "ζ = 1": [88, 91, 93, 95, 114, 126, 170, 172, 186, 404, 430, 476, 479, 504, 505, 538, 542, 661, 670, 705, 734]}}, "density_of_states": {"bin_width_cm-1": 40, "percent_of_modes": [0, 1, 3, 21, 18, 0, 0, 0, 0, 0, 4, 6, 7, 14, 6, 5, 7, 8, 1]}, "mean_frequency_cm-1": 391, "mean_frequency_by_element_cm-1": {"Hf": 156, "B": 567}, "debye_temperature_of_the_mean_frequency_K": 751, "widest_gap_cm-1": 208, "branch_groups": [{"branches": 9, "range_cm-1": [0, 193], "kinetic_energy_percent": {"Hf": 99}}, {"branches": 12, "range_cm-1": [401, 734], "kinetic_energy_percent": {"B": 99}}], "zero_point_energy_meV_per_atom": 72.8, "vibrational_free_energy_meV_per_atom": {"50 K": 73, "100 K": 71, "200 K": 63, "298 K": 47, "600 K": -34, "1000 K": -197}, "vibrational_entropy_J_per_K_mol_atoms": {"50 K": 0.9, "100 K": 4.5, "200 K": 11.8, "298 K": 18.2, "600 K": 32.8, "1000 K": 44.8}, "isochoric_heat_capacity_J_per_K_mol_atoms": {"50 K": 2.8, "100 K": 7.6, "200 K": 13.9, "298 K": 18.1, "600 K": 22.8, "1000 K": 24.1}, "isochoric_specific_heat_at_298_K_J_per_g_K": 0.219, "mean_on_site_force_constant_N_per_m": {"Hf": 278, "B": 211}, "rms_displacement_along_one_axis_at_298_K_Å": {"Hf": 0.046, "B": 0.062}, "rms_displacement_along_one_axis_at_0_K_Å": {"Hf": 0.025, "B": 0.054}, "rms_displacement_by_axis_at_298_K_Å": {"Hf": {"a": 0.045, "b": 0.047, "c": 0.045}, "B": {"a": 0.059, "b": 0.062, "c": 0.064}}}, "ground_state": {"method": "r²SCAN", "program": "dft", "energy_above_hull_meV_per_atom": 9, "magnetic_order": "none"}, "notes_on_the_results": {"notes": ["The zone's boundary is listed only where a wave doubles the cell. The softest mode there has 93% of its kinetic energy on Hf, and moves the atoms mostly along b. Hf moves furthest."]}, "run_times": {"this_property": ["r²SCAN single point, 123 runs: from 18 s (7 atoms, 1,536 k-points) to 6.2 min (28 atoms, 384 k-points) on 16 vCPUs, summing to 3.6 h.", "phonopy, phonon spectrum and thermal properties from given force constants (7 atoms): 3 s on 4 vCPUs (AMD EPYC).", "phonopy, phonon density of states from given force constants (7 atoms): 2 s on 4 vCPUs (AMD EPYC).", "phonopy, phonon dispersion from given force constants (7 atoms): 2 s on 4 vCPUs (AMD EPYC).", "Together these used 57 vCPU-hours."]}}